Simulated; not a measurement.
{"material": "amorphous SiO₂/largely crystalline HfO₂ with an oxide layer of 75% Tc and 25% Ge", "family": "dipole layers between amorphous silica and largely crystalline hafnia", "design": {"dopant": "Ge", "codopant": "Tc", "share": 75}, "added_cations_1e14_per_cm2": {"Ge": 1.81, "Tc": 5.44}, "method": "Learned potentials made this structure. NEP89 quenched the two films, and PET-MAD relaxed them, and then, with every mass set to 25 u, melted the middle of the stack at 5000 K, held it at 3200 K for 4.5 ps, cooled it to 1400 K in 9 ps and then to 100 K, and relaxed it. r²SCAN at 500 eV (PAW, Γ point, dipole correction) then relaxed it for up to 12 steps, towards 0.12 eV/Å. Atoms tagged 0 stayed where the potentials put them, and those tagged 2 moved as one body. The undoped stacks' and crystalline oxides' values were calculated beforehand in the DFT code, with the same PAW files. A threshold shift is the vacuum step of a blank, which is the same stack with a layer of HfO₂, less this stack's. In trials with Tc alone, no chain of bonds joined the silica to the hafnia in 8 of 11 cells. The shift of such a cell is that of two separate faces with the oxide between them, and not of a bonded gate stack.", "check_against_measurements": "This method missed its check: for six elements, differences between mean shifts were 0.32 V off, where 0.25 was allowed and predicting no change gives 0.44. That supports a large change's direction, and not its size. The other quantities are unchecked. No measured shift was compared for Ge. No measured shift was compared for Tc.", "limits": "There is no silicon channel, gate metal or fixed charge, and the layer was put at the interface by hand. The potentials have no explicit long-range electrostatics. PET-MAD's energies favour large dipoles more than r²SCAN's do, so it probably exaggerates differences between layers. The slab's free faces can set its gap. The melt's height is fixed by an assumed volume for each oxide, which the added thickness mostly repeats.", "note": "This is one small glass. Its step scatters from glass to glass by 0.6 to 1.2 V, depending on the layer, so only the mean of many is a prediction. A state's shares are as the DFT code divides it among the atoms, and another division would give other shares.", "zero_of_the_shifts": "The blank only adds HfO₂ to HfO₂, which should shift nothing, yet its vacuum step lies 0.26 ± 0.05 V from that of the stack with no layer, for an unknown cause. So the zero of these shifts is unsure by about that much, and those from the blank were mostly more negative than the measured ones.", "r2SCAN": {"vacuum_step_hafnia_less_silica_eV": -2.006, "slab_gap_eV": 1.666, "highest_filled_state_shares": {"O": 0.97, "Si": 0.03, "Hf": 0.0, "Tc": 0.0, "Ge": 0.0}, "lowest_empty_state_shares": {"O": 0.48, "Si": 0.0, "Hf": 0.02, "Tc": 0.5, "Ge": 0.0}, "threshold_shift_V": 1.459, "largest_force_left_eV_per_angstrom": 0.598, "dopants": {"Ge": {"effective_coordination_number": 4.34, "oxygen_bond_angstrom": 1.792, "share_of_its_oxygens_on_Si": 0.0, "share_of_its_oxygens_on_Hf": 0.44}, "Tc": {"effective_coordination_number": 3.84, "oxygen_bond_angstrom": 1.724, "share_of_its_oxygens_on_Si": 0.0, "share_of_its_oxygens_on_Hf": 0.25}}, "Si_O_Si_bridges": 48, "oxygens_on_one_Si": 0, "O_O_bonds": 0}, "structure_from_the_learned_potentials": {"cell_angstrom": [10.5, 10.5, 32.0], "elements": "O O Si Si O O O O O Si O O O Si Si Si O O Si O Si O O Si O Si O Si O O O O O O O Si Si O Si O Si Si Si O O O Si Si O Si O O O O Si O O Si O O O O O O Si O O O O O Si O Hf O O O O Hf Hf Hf O O O O O Hf O Hf O Hf O O O O Hf Hf O O Hf O O O Hf Hf Hf O O O O Hf O O Hf O O Hf Hf O O O O O O O O Hf O Hf O O O O Hf O O O Hf Hf O Hf O O Hf O Tc O O O Ge Tc O O O O O O O O O O O O O Ge O O O O Tc O O Tc Tc Tc O O O", "tags": "010111000101001111101011001110110110000000100001010000011011101101010011221212221111212121112222121211121222112221121122122111121112122122211212111111111111111111111111111111111", "positions_angstrom": [[4.548, 9.423, 6.453], [9.814, 3.461, 9.541], [1.286, 8.733, 9.062], [0.612, 2.55, 9.929], [4.072, 1.785, 13.074], [3.664, 0.63, 10.753], [8.358, 1.677, 8.623], [8.595, 7.397, 7.916], [8.01, 4.345, 7.728], [4.38, 6.45, 10.435], [7.079, 8.586, 5.963], [0.462, 1.495, 11.145], [4.397, 6.359, 8.84], [4.321, 5.8, 7.343], [5.657, 8.425, 12.239], [3.643, 0.35, 12.376], [8.902, 8.662, 10.168], [7.898, 5.175, 12.416], [9.272, 5.883, 11.796], [0.946, 1.65, 8.605], [9.367, 7.346, 9.329], [2.76, 8.645, 8.374], [5.965, 1.336, 9.858], [4.168, 3.318, 12.491], [8.089, 6.135, 5.737], [7.242, 4.876, 6.384], [7.175, 9.055, 12.078], [4.408, 1.822, 9.939], [4.686, 9.643, 12.806], [6.336, 0.711, 5.481], [4.808, 7.957, 10.91], [2.876, 6.014, 10.972], [6.229, 2.314, 7.52], [5.914, 6.984, 13.051], [2.728, 4.096, 12.687], [0.662, 1.818, 6.994], [0.393, 9.435, 6.387], [3.767, 2.085, 8.455], [6.037, 2.273, 5.923], [2.039, 2.406, 6.418], [8.977, 3.139, 8.192], [6.831, 1.205, 8.521], [0.782, 10.48, 11.656], [0.237, 0.528, 6.088], [6.647, 10.227, 7.9], [4.456, 2.57, 5.782], [3.451, 2.866, 7.038], [8.771, 8.787, 11.791], [1.895, 8.942, 5.946], [1.855, 4.818, 11.494], [9.952, 2.892, 6.909], [6.951, 3.549, 5.411], [3.434, 4.455, 7.32], [9.718, 8.455, 5.794], [8.378, 7.651, 6.329], [4.388, 3.14, 10.876], [1.698, 3.688, 10.322], [3.227, 8.516, 6.8], [9.863, 9.916, 12.258], [0.314, 5.263, 11.952], [2.063, 0.007, 12.686], [3.613, 6.975, 6.473], [5.403, 4.231, 13.101], [5.636, 5.54, 10.933], [6.135, 9.835, 6.403], [8.957, 6.046, 10.2], [0.512, 7.299, 9.239], [9.273, 7.38, 12.448], [0.296, 9.447, 8.0], [5.799, 5.492, 6.777], [6.269, 5.472, 12.433], [1.289, 9.52, 10.449], [1.415, 0.129, 25.059], [5.25, 8.884, 24.58], [6.399, 3.614, 22.941], [0.047, 0.133, 26.532], [1.14, 7.21, 22.787], [9.252, 1.879, 26.159], [1.415, 7.129, 25.058], [9.252, 8.878, 26.162], [2.746, 4.484, 16.231], [1.154, 5.196, 20.983], [3.851, 0.158, 22.787], [9.083, 7.122, 22.64], [5.295, 7.132, 26.538], [7.562, 7.123, 21.198], [8.107, 0.129, 26.587], [5.027, 5.316, 22.483], [2.527, 1.879, 24.775], [10.293, 5.444, 22.446], [7.324, 3.371, 19.078], [6.675, 4.529, 16.516], [0.048, 7.132, 26.532], [8.107, 3.63, 26.586], [4.0, 8.878, 26.163], [6.664, 7.13, 25.064], [6.488, 5.344, 21.062], [10.5, 5.385, 24.575], [2.392, 0.275, 21.328], [7.775, 1.88, 24.776], [8.568, 8.91, 20.914], [1.128, 0.08, 22.935], [7.565, 3.571, 21.108], [1.415, 3.63, 25.058], [4.798, 8.82, 22.495], [8.107, 7.128, 26.589], [5.296, 0.131, 26.536], [7.776, 5.38, 24.775], [3.644, 1.907, 20.973], [4.985, 1.885, 22.522], [7.778, 8.879, 24.776], [5.296, 3.631, 26.538], [3.999, 5.379, 26.164], [3.665, 5.238, 20.913], [1.128, 3.645, 22.976], [4.0, 1.878, 26.165], [7.652, 0.264, 21.151], [6.38, 7.215, 22.896], [0.001, 8.884, 24.575], [5.249, 5.384, 24.581], [3.849, 7.013, 22.701], [0.047, 3.631, 26.53], [2.855, 3.63, 26.586], [9.112, 0.152, 22.723], [1.958, 7.112, 16.186], [10.207, 1.938, 22.453], [6.323, 1.957, 21.067], [6.664, 0.128, 25.064], [6.356, 10.459, 22.745], [7.052, 0.329, 19.194], [5.11, 0.437, 15.557], [2.855, 0.129, 26.587], [2.449, 6.896, 21.124], [10.5, 1.884, 24.573], [2.528, 8.88, 24.772], [3.85, 3.614, 22.824], [9.251, 5.379, 26.16], [6.664, 3.63, 25.064], [5.249, 1.885, 24.58], [2.43, 3.591, 21.339], [2.773, 0.424, 19.101], [2.854, 7.129, 26.585], [10.144, 8.939, 22.426], [2.527, 5.38, 24.774], [5.265, 7.763, 18.847], [8.84, 1.871, 20.919], [5.785, 8.332, 20.645], [7.138, 1.337, 13.923], [6.812, 1.86, 18.452], [7.223, 5.917, 17.268], [5.236, 9.133, 17.914], [9.576, 7.805, 18.255], [7.069, 7.049, 19.019], [9.641, 10.482, 18.525], [7.522, 9.633, 15.509], [1.12, 1.957, 21.056], [4.996, 2.063, 18.174], [0.839, 5.355, 18.176], [0.678, 7.407, 19.968], [0.22, 5.171, 15.349], [2.629, 1.716, 16.749], [5.339, 6.374, 17.645], [2.49, 3.244, 18.999], [10.069, 6.212, 19.102], [3.114, 8.878, 21.205], [9.118, 3.788, 22.477], [1.405, 9.231, 17.886], [9.09, 5.676, 20.519], [6.774, 0.639, 15.408], [3.64, 7.366, 19.3], [8.792, 5.415, 17.941], [1.445, 5.53, 16.444], [3.24, 1.873, 18.287], [0.101, 9.159, 18.908], [0.601, 9.726, 20.628], [7.589, 7.012, 16.072], [7.357, 1.728, 16.772]]}, "structure_after_r2SCAN": {"cell_angstrom": [10.5, 10.5, 32.0], "elements": "O O Si Si O O O O O Si O O O Si Si Si O O Si O Si O O Si O Si O Si O O O O O O O Si Si O Si O Si Si Si O O O Si Si O Si O O O O Si O O Si O O O O O O Si O O O O O Si O Hf O O O O Hf Hf Hf O O O O O Hf O Hf O Hf O O O O Hf Hf O O Hf O O O Hf Hf Hf O O O O Hf O O Hf O O Hf Hf O O O O O O O O Hf O Hf O O O O Hf O O O Hf Hf O Hf O O Hf O Tc O O O Ge Tc O O O O O O O O O O O O O Ge O O O O Tc O O Tc Tc Tc O O O", "tags": "010111000101001111101011001110110110000000100001010000011011101101010011221212221111212121112222121211121222112221121122122111121112122122211212111111111111111111111111111111111", "positions_angstrom": [[4.548, 9.423, 6.453], [9.815, 3.461, 9.54], [1.286, 8.733, 9.062], [0.618, 2.557, 9.922], [4.085, 1.796, 13.078], [3.664, 0.652, 10.752], [8.358, 1.677, 8.623], [8.595, 7.397, 7.916], [8.01, 4.345, 7.728], [4.388, 6.456, 10.429], [7.079, 8.586, 5.963], [0.485, 1.504, 11.142], [4.397, 6.359, 8.84], [4.321, 5.8, 7.343], [5.664, 8.438, 12.223], [3.651, 0.365, 12.368], [8.906, 8.664, 10.165], [7.905, 5.193, 12.424], [9.28, 5.892, 11.791], [0.946, 1.65, 8.605], [9.367, 7.347, 9.325], [2.76, 8.645, 8.374], [5.967, 1.352, 9.86], [4.174, 3.328, 12.485], [8.089, 6.135, 5.737], [7.242, 4.876, 6.384], [7.186, 9.061, 12.075], [4.414, 1.838, 9.934], [4.7, 9.659, 12.788], [6.336, 0.711, 5.481], [4.816, 7.962, 10.902], [2.891, 6.02, 10.979], [6.229, 2.314, 7.52], [5.917, 7.0, 13.045], [2.731, 4.102, 12.686], [0.662, 1.818, 6.994], [0.393, 9.435, 6.387], [3.767, 2.085, 8.455], [6.037, 2.273, 5.923], [2.039, 2.406, 6.418], [8.977, 3.139, 8.192], [6.831, 1.205, 8.521], [0.798, 10.488, 11.647], [0.237, 0.528, 6.088], [6.647, 10.227, 7.9], [4.456, 2.57, 5.782], [3.451, 2.866, 7.038], [8.786, 8.799, 11.784], [1.895, 8.942, 5.946], [1.863, 4.826, 11.486], [9.952, 2.892, 6.909], [6.951, 3.549, 5.411], [3.434, 4.455, 7.32], [9.718, 8.455, 5.794], [8.378, 7.651, 6.329], [4.389, 3.155, 10.873], [1.701, 3.697, 10.319], [3.227, 8.516, 6.8], [9.877, 9.929, 12.246], [0.324, 5.276, 11.954], [2.074, 0.016, 12.685], [3.613, 6.975, 6.473], [5.404, 4.25, 13.095], [5.652, 5.555, 10.925], [6.135, 9.835, 6.403], [8.954, 6.051, 10.202], [0.512, 7.299, 9.239], [9.287, 7.391, 12.438], [0.296, 9.447, 8.0], [5.799, 5.492, 6.777], [6.274, 5.488, 12.424], [1.299, 9.519, 10.449], [2.04, 0.007, 24.699], [5.875, 8.761, 24.219], [7.034, 3.49, 22.573], [0.672, 0.011, 26.171], [1.78, 7.096, 22.447], [9.877, 1.756, 25.799], [2.04, 7.007, 24.697], [9.877, 8.755, 25.801], [3.415, 4.523, 15.877], [1.799, 5.091, 20.638], [4.479, 0.054, 22.427], [9.71, 6.994, 22.274], [5.92, 7.01, 26.178], [8.19, 7.007, 20.834], [8.732, 0.006, 26.227], [5.675, 5.203, 22.125], [3.152, 1.757, 24.415], [10.927, 5.321, 22.094], [8.068, 3.232, 18.72], [7.115, 4.676, 16.31], [0.673, 7.01, 26.172], [8.732, 3.507, 26.226], [4.625, 8.756, 25.802], [7.289, 7.007, 24.704], [7.147, 5.223, 20.708], [11.125, 5.263, 24.214], [3.037, 0.173, 20.953], [8.4, 1.757, 24.415], [9.223, 8.78, 20.532], [1.768, -0.031, 22.559], [8.225, 3.445, 20.742], [2.04, 3.507, 24.698], [5.426, 8.728, 22.152], [8.732, 7.006, 26.228], [5.921, 0.009, 26.176], [8.401, 5.258, 24.414], [4.307, 1.792, 20.591], [5.638, 1.77, 22.152], [8.403, 8.756, 24.415], [5.921, 3.509, 26.178], [4.624, 5.256, 25.804], [4.311, 5.149, 20.572], [1.768, 3.525, 22.614], [4.625, 1.756, 25.804], [8.317, 0.143, 20.798], [7.011, 7.11, 22.519], [0.626, 8.761, 24.215], [5.874, 5.262, 24.22], [4.485, 6.914, 22.355], [0.672, 3.508, 26.17], [3.48, 3.508, 26.226], [9.755, 0.01, 22.362], [2.142, 6.943, 15.517], [10.868, 1.812, 22.096], [6.994, 1.816, 20.704], [7.29, 0.006, 24.704], [6.99, 10.327, 22.384], [7.846, 0.207, 18.806], [5.821, 0.155, 15.354], [3.48, 0.007, 26.226], [3.093, 6.794, 20.806], [11.125, 1.762, 24.213], [3.154, 8.757, 24.411], [4.495, 3.494, 22.457], [9.876, 5.257, 25.8], [7.288, 3.507, 24.704], [5.874, 1.762, 24.22], [3.084, 3.486, 20.979], [3.279, 0.4, 18.722], [3.479, 7.007, 26.225], [10.782, 8.8, 22.056], [3.152, 5.257, 24.413], [5.821, 7.847, 18.462], [9.509, 1.743, 20.582], [6.442, 8.264, 20.265], [7.38, 1.516, 13.53], [7.558, 1.732, 18.07], [7.923, 6.022, 16.878], [5.609, 9.397, 17.923], [10.219, 7.712, 17.924], [7.63, 6.968, 18.631], [10.464, 10.393, 17.988], [8.374, 9.797, 14.809], [1.776, 1.858, 20.695], [5.706, 1.904, 17.946], [1.499, 5.327, 17.841], [1.282, 7.327, 19.704], [0.746, 4.604, 15.146], [3.424, 1.766, 16.399], [6.087, 6.991, 16.917], [3.224, 3.227, 18.668], [10.728, 6.142, 18.772], [3.766, 8.773, 20.812], [9.764, 3.676, 22.114], [2.172, 8.931, 17.611], [9.724, 5.566, 20.142], [7.384, 0.649, 14.968], [4.296, 7.206, 18.904], [9.4, 5.375, 17.575], [1.96, 5.352, 16.049], [3.937, 1.819, 17.977], [0.803, 9.052, 18.543], [1.23, 9.665, 20.249], [8.398, 6.933, 15.576], [7.99, 1.7, 16.354]]}, "run_times": ["melt and quench of 2 cells with the learned potential PET-MAD, 64 runs (177 atoms): 2,318 to 9,558 s each on 4 vCPUs (AMD EPYC, Intel Xeon).", "r²SCAN relaxation, 124 runs (177 atoms): 171 to 2,116 s each on 16 vCPUs (AMD EPYC, Intel Xeon).", "HSE06 single point, 3 runs (177 atoms): 938 to 993 s each on 16 vCPUs (AMD EPYC)."]}